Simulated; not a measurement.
{"material": "amorphous Zr₀.₆Tm₀.₄O₁.₈ on InP", "family": "amorphous insulators on silicon, germanium and other cubic channels", "design": {"channel": "InP", "host": "Zr", "guest": "Tm", "share": 0.4, "nitrogen": 0}, "what": "band alignment of amorphous Zr₀.₆Tm₀.₄O₁.₈ and InP(001), as the mean of 10 stacks", "method": "A stack is periodic, with two abrupt interfaces on InP(001), and has no native oxide, interlayer, hydrogen or fixed charge. Both of the channel's faces end in In. The insulator has just enough extra anions to take the electrons of the faces' cut bonds. The insulator was melted and quenched between the faces by the learned potential PET-MAD, with every mass set to 25 u, under restraints that keep the channel whole, its back bonds free of anions, the anions apart and the film unpolarised. Then r²SCAN relaxed it for up to about eight steps at one k-point, with the channel's inner planes held, and lined up the two sides by the potentials at their atoms. The insulator's edges are medians over 6 cells of the glass alone, which PET-MAD quenched and r²SCAN relaxed. They are from PBE0 with 1/ε∞ of exact exchange, in one snapshot of PET-MAD's zero-point and 300 K vibrations. The channel's edges are HSE06's at r²SCAN's lattice, with the valence edge raised as spin–orbit coupling raises r²SCAN's. The code is our DFT code, but for the channel's lattice and spin–orbit shift and the glass's ε∞, which are VASP's. The optical permittivity is from r²SCAN in VASP.", "check_against_measurements": {"summary": "This method failed its check, against internal photoemission from one group on 12 channels and photoemission from seven groups on silicon. Between channels, a change in the insulator's conduction edge over the channel's valence edge was 0.68 eV off (root mean square), where 0.5 was allowed and predicting no change gives 0.70. A change of insulator was 0.69 eV off for electrons, against 0.64, and 0.87 for holes, against 0.92. Without silica, both were about twice as far off as predicting no change. Against internal photoemission, the conduction edges of insulators other than silica lay 0.5 eV too low on silicon, on average, and 0.5 eV too high on germanium. Barriers for holes were 0.7 eV too high on average, and Al₂O₃'s and HfO₂'s on silicon 0.9 to 2.3 eV too high. Nine of the alloy channels weren't compared, SiGe among them. The channel's gap, which the barrier for electrons subtracts, is unchecked, as are the density, the permittivity and the bonds.", "properties": {}}, "known_limit": "Where our DFT code holds a lanthanide's 4f shell in the core, it uses pslibrary's PAW files with an added f projector. That projector was set by agreement with VASP, so a repeat in VASP isn't wholly independent.", "caveats": ["The potential feels no long-range field, and it sets where the ions near the interface end up, and so the interface's dipole. Melting eight pairs again in r²SCAN moved their mean barriers by up to 0.7 eV, and the standard errors leave that out.", "A stack has a gap if r²SCAN gives it over 0.3 eV at its one k-point. The others are averaged in, and the mean is unsound if they are the majority.", "The learned potential treated Tm as Lu. DFT has Tm with its 4f shell in the core, so the edges leave out any 4f levels.", "By our own rule, a cell is partly crystallised if its cations' strongest Bragg peak is over half a perfect crystal's. Glassy ones have 0.15 to 0.4 of it, and some lie between.", "The hybrid's gaps of these glasses can miss those of real films by about 2 eV either way. Silica's is 9.9 eV against a measured 8.9 (Afanas'ev and Stesmans, 2000)."], "percent_of_stacks_with_a_gap": 100.0, "channel_gap_ev": 1.329, "values": {"electron_barrier_ev": 2.304, "hole_barrier_ev": 2.303, "insulator_gap_ev": 5.936, "density_g_cm3": 6.57, "optical_permittivity": 4.123}, "standard_errors_of_sampling": {"electron_barrier_ev": 0.05, "hole_barrier_ev": 0.054, "insulator_gap_ev": 0.034, "density_g_cm3": 0.059, "optical_permittivity": 0.012}, "standard_deviation_between_stacks_ev": 0.128, "with_the_glass_edges_from": {"r2scan": {"electron_barrier_ev": 1.677, "hole_barrier_ev": 1.396}, "hse06": {"electron_barrier_ev": 2.045, "hole_barrier_ev": 2.097}, "dielectric_dependent_pbe0_at_rest": {"electron_barrier_ev": 2.387, "hole_barrier_ev": 2.456}}, "partly_crystallised_but_counted_with_the_rest": {"stacks": "0 of 10", "cells_of_the_glass": "0 of 6"}, "definitions": "The barrier for holes is the channel's valence edge less the insulator's, and that for electrons is the insulator's conduction edge less the channel's. By our own rule, the glass's valence edge passes over one filled level for every 20 anions, which in oxides usually puts it 0.2 to 0.7 eV under the highest, and with nitrogen can put it further. Its conduction edge passes over up to as many empty levels that are spread over fewer than ten atoms.", "run_times": ["r²SCAN and HSE06 on the channel's crystal in our DFT code (8 atoms): 28 s on 16 vCPUs (AMD EPYC).", "melt, quench and vibrations of the glass with PET-MAD, 6 runs (98 atoms): 2,028 to 2,115 s each on 4 vCPUs (AMD EPYC).", "r²SCAN relaxation of the glass in our DFT code, 6 runs (98 atoms): 185 to 569 s each on 16 vCPUs (AMD EPYC, Intel Xeon).", "levels of the glass in our DFT code, once with HSE06 and twice with dielectric-dependent PBE0, 6 runs (98 atoms): 231 to 616 s each on 16 vCPUs (AMD EPYC, Intel Xeon).", "melt and quench of the insulator on the channel with PET-MAD, 10 runs (240 atoms): 1,136 to 1,668 s each on 16 vCPUs (AMD EPYC).", "r²SCAN relaxation of the stack in our DFT code, 10 runs (240 atoms): 244 to 1,246 s each on 16 vCPUs (AMD EPYC, Intel Xeon)."]}